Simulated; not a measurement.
{"subject": "Diffusion of one O adatom on monolayer 1T-SnS₂", "series": ["Adatoms on monolayer 1T-SnS₂, in which the adatom changes", "O adatoms on free-standing monolayers, in which the monolayer changes"], "substrate": "The cell has Sn₁₆S₃₂ and one adatom, in 14.62 × 14.62 Å at 60°, and is 18.4 Å high. The sheet is free-standing, with no atom held, and its unstrained r²SCAN+rVV10 lattice constant is 3.655 Å. The clean slab was relaxed in each semilocal method, also from one random shake, which found nothing lower by over 0.02 eV.", "method": {"r²SCAN+rVV10": "Plane-wave PAW in the DFT code, with a cutoff of 570 eV (the middle of a smooth one), 2 × 2 k-points centred on Γ, Gaussian smearing of 0.01 eV extrapolated to zero, and a dipole correction. Spin is collinear, with a free moment. Each site and saddle is converged to 0.03 eV/Å on DFT's own forces, and each saddle's DFT curvature along its path is negative or nearly zero, unless a doubt says otherwise. Forces had an SCF tolerance of 1e-6 eV an atom, which is looser than the default. Each energy had the default, and the program's search for lower electronic states.", "rev-vdW-DF2": "Converged in the same way at its own lattice constant (+0.8%), with a cutoff of 510 eV. r²SCAN+rVV10's points didn't give its barriers, so it had a search of its own, from those paths.", "PBEsol": "Converged in the same way at its own lattice constant (-0.3%), with a cutoff of 510 eV. r²SCAN+rVV10's points didn't give its barriers, so it had a search of its own, from those paths.", "HSE06+D3(BJ)": "Single points on r²SCAN+rVV10's structures, at 510 eV, with the search for lower electronic states. D3 has its published weights, under which its coefficients can jump along a path, so the barriers are HSE06's without it. Only each route's highest saddle was repeated.", "search": "The learned potential PET-MAD-S v1.6.0, corrected to this case's 19 r²SCAN+rVV10 points, proposed the structures. From 8 unlike places it found 2 sites and traced 2 paths between sites. Exchange with the surface's atoms isn't covered. Every energy here is DFT's, but which sites a saddle joins, and the stability of each point in other directions, rest on that corrected potential.", "left_out": "The energies have no zero-point or thermal part, and no spin–orbit coupling. The cell is neutral, and the surface has no defects but those named."}, "known_errors": ["Against 87 measured barriers on flat faces, mostly of metals, r²SCAN+rVV10's median error is 26% (0.08 eV), more often too high than too low, which misses our mark of 20%. Between cases that share an adatom or a substrate and differ by over 0.1 eV, it has the right order in 169 of 186 pairs, with a mean error of 47% of the mean difference. The measurements have errors too, and those of different laboratories sometimes differ severalfold. Only 9 of them aren't on metals (Ge(001), Si(001), TiO2(110), graphene), and there the median error is 31% (0.09 eV), or 26% in PBEsol.", "Against 26 measured adsorption energies of metal atoms, nearly all on metals, r²SCAN+rVV10's median error is 26% (0.53 eV; always guessing the measured median gives 15%), and it binds too strongly in 21. That misses our mark of 10%.", "A harder search from other starts, begun on another potential, was made for 10 random cases of this sort. It changed 1 of 8 barriers by over 0.03 eV (+0.03 eV), and 1 more had a value in only one of the searches. Rearranged structures are only met by chance, and it met one over 0.1 eV below the usual search's lowest in none of those cases. In one its lowest site was 0.4 eV (15%) higher.", "In 5 random cases on sheets, a wider cell changed barriers by a mean of 0.01 eV (2% of their mean size) and at most 0.02 eV, and adsorption energies by a mean of 0.03 eV (1% of their mean size) and at most 0.08 eV. In 1 case the larger cell gave no barrier."], "meanings": "An adsorption energy is from the clean slab and the free atom, and is negative where the atom binds. A barrier for hopping is the highest saddle on the lowest route that was found from the adatom's lowest site to a copy of it, less that site's energy. A structure counts as rearranged, and not as a site, if an atom of the slab has left its place, or if the adatom lies over 2 Å below where it would touch the slab from above (by covalent radii).", "energies_eV": {"adsorption energy": {"r²SCAN+rVV10": -3.522, "rev-vdW-DF2": -3.9, "PBEsol": -4.207, "HSE06+D3(BJ)": -3.337}}, "not_found": ["r²SCAN+rVV10 has no barrier for hopping in the easiest direction, as it didn't converge on a saddle at the top of the path.", "rev-vdW-DF2 has no barrier for hopping in the easiest direction, as it didn't converge on a saddle at the top of the path.", "PBEsol has no barrier for hopping in the easiest direction, as it didn't converge on a saddle at the top of the path."], "agreement_between_methods": ["The adsorption energy spans 0.870 eV among these 4 methods, or 23% of their mean size.", "They agree on the sign of each energy that more than one of them gives."], "sites_and_saddles_in_r²SCAN+rVV10": {"lowest site": {"place": "a bond's middle", "nearest_neighbours_A": "1 S at 1.58, 1 Sn at 2.09", "height_over_the_clean_slab's_outermost_atom_A": 0.33, "most_displaced_atom_of_the_slab": "S, by 0.58 Å", "adatom's_Bader_charge_e": -1.22, "adatom's_Hirshfeld_moment_muB": 0.0, "highest_filled_and_lowest_empty_level_at_the_sampled_k_points_from_the_vacuum_eV": {"r²SCAN+rVV10": [-6.75, -5.16], "HSE06+D3(BJ)": [-7.09, -4.95]}, "atoms_around_the_adatom_A": "O 0.00 0.00 0.00; S -1.37 0.79 -0.09; Sn 1.09 -0.63 -1.66; S 2.92 0.49 -0.29; S 1.04 -2.78 -0.29; Sn -0.97 2.69 -1.78; Sn -2.82 -0.50 -1.78; S 0.87 1.49 -3.07; S -0.85 -1.51 -3.07; S 0.91 3.68 -0.29; S -2.74 -2.63 -0.29; Sn 2.75 2.61 -1.72; Sn -0.89 -3.69 -1.72"}}, "in_the_other_searches": {"rev-vdW-DF2": {"lowest site": {"place": "a bond's middle", "nearest_neighbours_A": "1 S at 1.59, 1 Sn at 2.13", "size_of_the_adatom's_moment_muB": 0.0}}, "PBEsol": {"lowest site": {"place": "a bond's middle", "nearest_neighbours_A": "1 S at 1.58, 1 Sn at 2.11", "size_of_the_adatom's_moment_muB": 0.0}}}, "clean_surface": {"band_edges_on_a_Γ_centred_3x3_mesh_from_the_vacuum_eV": {"r²SCAN+rVV10": [-7.12, -5.16], "HSE06+D3(BJ)": [-7.41, -4.94]}, "the_same_at_the_k_points_of_the_adatom's_runs,_which_can_miss_the_edges": {"r²SCAN+rVV10": [-7.12, -5.16], "HSE06+D3(BJ)": [-7.41, -4.94]}}, "free_atom": {"moment_muB": {"r²SCAN+rVV10": 2.0, "rev-vdW-DF2": 2.0, "PBEsol": 2.0, "HSE06+D3(BJ)": 2.0}}, "run_times": ["r²SCAN+rVV10 scan of a sheet's lattice constant in the DFT code (3 atoms): 14 s on 8 vCPUs (AMD EPYC).", "r²SCAN+rVV10 relaxation of a clean slab (48 atoms): 58 s on 16 vCPUs (AMD EPYC).", "search for sites and paths on the learned potential PET-MAD-S v1.6.0 (49 atoms): 58 s on 8 vCPUs (Intel Xeon).", "r²SCAN+rVV10 single points that steer the search in the DFT code, 4 runs (49 atoms): 14 to 20 s each on one H100.", "search for sites and paths on the learned potential PET-MAD-S v1.6.0, corrected to the DFT points so far, 12 runs (49 atoms): 67 to 167 s each on 8 vCPUs (AMD EPYC, Intel Xeon).", "r²SCAN+rVV10 points that settle a minimum, and its search for lower states, in the DFT code (49 atoms): 31 s on one H100.", "r²SCAN+rVV10 points that settle a saddle, and its search for lower states, in the DFT code, 3 runs (49 atoms): 52 to 57 s each on one H100.", "r²SCAN+rVV10 single point of a clean slab, with the search for lower states, in the DFT code (48 atoms): 65 s on 16 vCPUs (AMD EPYC).", "r²SCAN+rVV10 states of a free atom in the DFT code (1 atoms): 51 s on 8 vCPUs (AMD EPYC).", "r²SCAN+rVV10 single point of a clean slab, for its band edges, in the DFT code (48 atoms): 8 s on one H200.", "rev-vdW-DF2 scan of a sheet's lattice constant in the DFT code (3 atoms): 21 s on 8 vCPUs (AMD EPYC).", "rev-vdW-DF2 relaxation of a clean slab, 2 runs (48 atoms): 14 to 67 s each on 16 vCPUs (AMD EPYC).", "rev-vdW-DF2 single point of a clean slab, with the search for lower states, in the DFT code (48 atoms): 74 s on 16 vCPUs (Intel Xeon).", "rev-vdW-DF2 states of a free atom in the DFT code (1 atoms): 38 s on 8 vCPUs (AMD EPYC).", "rev-vdW-DF2 points that settle a minimum, and its search for lower states, in the DFT code (49 atoms): 32 s on one H100.", "rev-vdW-DF2 single points that steer the search in the DFT code, 3 runs (49 atoms): 14 to 24 s each on one H100.", "rev-vdW-DF2 points that settle a saddle, and its search for lower states, in the DFT code, 3 runs (49 atoms): 33 to 49 s each on one H100.", "PBEsol scan of a sheet's lattice constant in the DFT code (3 atoms): 15 s on 8 vCPUs (AMD EPYC).", "PBEsol relaxation of a clean slab, 2 runs (48 atoms): 8 to 37 s each on 16 vCPUs (AMD EPYC).", "PBEsol single point of a clean slab, with the search for lower states, in the DFT code (48 atoms): 156 s on 16 vCPUs (Intel Xeon).", "PBEsol states of a free atom in the DFT code (1 atoms): 16 s on 8 vCPUs (AMD EPYC).", "PBEsol points that settle a minimum, and its search for lower states, in the DFT code (49 atoms): 20 s on one H100.", "PBEsol single points that steer the search in the DFT code, 4 runs (49 atoms): 13 to 22 s each on one H100.", "PBEsol points that settle a saddle, and its search for lower states, in the DFT code, 3 runs (49 atoms): 27 to 45 s each on one H100.", "HSE06+D3(BJ) single point of a clean slab, with the search for lower states, in the DFT code (48 atoms): 39 s on one H100.", "HSE06+D3(BJ) states of a free atom in the DFT code (1 atoms): 41 s on 8 vCPUs (AMD EPYC).", "HSE06+D3(BJ) single point of a clean slab, for its band edges, in the DFT code (48 atoms): 8 s on one H200.", "HSE06+D3(BJ) single points, with the search for lower states, in the DFT code (49 atoms): 32 s on one H100."]}